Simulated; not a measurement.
{"formula": "Ba4Ag2O", "space_group": "P2_1/m", "property": "orbital make-up of the electronic states", "method": {"name": "r²SCAN, with Löwdin's projections of the states", "program": "our DFT code", "known_error": "In our tests on 61 crystals, our DFT code and VASP agreed within 0.05 eV on a centre and 1 point on a share nine times in ten, but another choice of orbitals often changes a share by 10 to 60% of itself, and typically moves a centre by 0.1 eV, or by 0.3 for an early metal's d and 0.7 for a metal's p."}, "notes": ["Our DFT code projects the states on free atoms' orbitals, made orthogonal by Löwdin's method, and our own script averages over energy, so counts and shares are approximate.", "A shell's centre is the mean energy of the middle 80% of its filled states, over all its element's atoms, and its marks are the means around their 10% and 90% points. Its count includes its share of the bonds, so a formally empty shell has one too.", "What a shell has below the lowest energy that is counted, as in the 2s bands of N, O and F, is left out, so its count can be short.", "Energies are from the Fermi level, and states are counted down to −12 eV, or −17 for Ba 5p. A shell may have gaps between its marks, so its centre is a mean and needn't be a level. Weight in a distant band can pull a mark far out, and the centre too.", "Densities of states are of both spins, and are converged to about 5%, except beside narrow peaks and in dips. Those at the Fermi level are averaged over about 0.1 eV, so beside a steep edge they take in its tail.", "The rest of the states lies in shells that aren't named, such as most elements' outer s, or in no orbital, as between the atoms. Most metals' empty p shells aren't projected on, so their neighbours' counts and shares take in part of that weight.", "The empty d shell of Ba is projected on for the shares, and not for the counts.", "The d shell of Ba is wide enough to take in part of the neighbours' states, so its weight at the Fermi level can be too high.", "These states are calculated without spin–orbit coupling, which would split Ba 5p."], "structure": {"cell": {"a": 7.766, "b": 8.067, "c": 9.294, "beta": 106.94}, "sites": [["Ba", "2e", 0.065, 0.25, 0.3656], ["Ba", "2e", 0.0899, 0.25, 0.9234], ["Ba", "4f", 0.4778, 0.0142, 0.2505], ["Ag", "2e", 0.7112, 0.25, 0.0466], ["Ag", "2e", 0.7442, 0.25, 0.5654], ["O", "2e", 0.2602, 0.25, 0.1947]], "relaxed_in": "r²SCAN", "starting_structure": "a calculated one from the Alexandria database"}, "values": {"filled_shells": {"Ba 5p": {"electrons_per_atom": 5.9, "centre_eV": -14.36, "lower_mark_eV": -14.6, "upper_mark_eV": -13.9}, "Ag 4d": {"electrons_per_atom": 9.9, "centre_eV": -4.89, "lower_mark_eV": -5.0, "upper_mark_eV": -4.8}, "O 2p": {"electrons_per_atom": 5.3, "centre_eV": -3.96, "lower_mark_eV": -4.0, "upper_mark_eV": -3.8}}, "states_at_the_fermi_level_per_eV_per_atom": 0.5, "mean_states_per_eV_per_atom_in_ranges_from_the_fermi_level": {"−1.5 to 0 eV": 0.38, "−0.3 to 0 eV": 0.44, "0 to 0.3 eV": 0.81, "0 to 1.5 eV": 1.02}, "shares_at_the_fermi_level_percent": {"Ba 5d": 65, "O 2p": 1, "Ag 4d": 1, "the rest": 33}, "states_at_the_fermi_level_per_eV_per_atom_of_its_element": {"Ba 5d": 0.57, "Ag 4d": 0.013, "O 2p": 0.045}}, "ground_state": {"method": "r²SCAN", "program": "our DFT code", "energy_above_hull_meV_per_atom": 39, "magnetic_order": "none"}, "notes_on_the_results": {"notes": ["Within 1.5 eV of the Fermi level the density of states, per eV and atom and averaged over about 0.1 eV, is highest (1.47) at +0.55 eV. It stays above half of that from +0.08 to +0.93 eV. Unaveraged, it is under 0.002, as in a gap or a very light band, from about −2.19 to −1.29 eV."]}, "run_times": {"this_property": ["Our DFT code, r²SCAN single point with density of states, 2 runs (14 atoms, 100 k-points, 576-point k-mesh for the density of states): 74 to 87 s each on 16 vCPUs (AMD EPYC).", "Of these, the runs added for the analysis of the shells (methods run: r²SCAN) used 23 vCPU-minutes.", "Of these, the runs added for the analysis of the Fermi level (methods run: r²SCAN) used 20 vCPU-minutes.", "A calculation may also rest on runs that weren't added for it."]}}